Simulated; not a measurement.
{"material": "amorphous SiO₂/largely crystalline HfO₂ with an oxide layer of 75% Na and 25% Dy", "family": "dipole layers between amorphous silica and largely crystalline hafnia", "design": {"dopant": "Na", "codopant": "Dy", "share": 25}, "added_cations_1e14_per_cm2": {"Dy": 1.81, "Na": 5.44}, "method": "Learned potentials made this structure. NEP89 quenched the two films, and PET-MAD relaxed them, and then, with every mass set to 25 u, melted the middle of the stack at 5000 K, held it at 3200 K for 4.5 ps, cooled it to 1400 K in 9 ps and then to 100 K, and relaxed it. r²SCAN in our DFT code at 500 eV (PAW, Γ point, dipole correction) then relaxed it for up to 12 steps, towards 0.12 eV/Å. Atoms tagged 0 stayed where the potentials put them, and those tagged 2 moved as one body. The undoped stacks' and crystalline oxides' values were calculated beforehand in our DFT code, with the same PAW files. A threshold shift is the vacuum step of a blank, which is the same stack with a layer of HfO₂, less this stack's. The learned potential is poor for open 4f shells, so it melted Y in place of Dy, and only the DFT relaxation tells the two apart. There Dy is trivalent, with its 4f electrons held in the core, so their levels are left out of the gap.", "check_against_measurements": "This method missed its check: for six elements, differences between mean shifts were 0.32 V off, where 0.25 was allowed and predicting no change gives 0.44. That supports a large change's direction, and not its size. The other quantities are unchecked. Measured with Dy alone, in other stacks: about −0.25 V from a 1 nm cap, of which an unknown share reached the interface (Van Elshocht et al., Journal of Vacuum Science and Technology B 27, 209, 2009). No measured shift was compared for Na.", "limits": "There is no silicon channel, gate metal or fixed charge, and the layer was put at the interface by hand. The potentials have no explicit long-range electrostatics. PET-MAD's energies favour large dipoles more than r²SCAN's do, so it probably exaggerates differences between layers. The slab's free faces can set its gap. The melt's height is fixed by an assumed volume for each oxide, which the added thickness mostly repeats.", "note": "This is one small glass. Its step scatters from glass to glass by 0.6 to 1.2 V, depending on the layer, so only the mean of many is a prediction. A state's shares are as our DFT code divides it among the atoms, and another division would give other shares.", "caution": "Some of these results are doubtful; see the notes after them.", "zero_of_the_shifts": "The blank only adds HfO₂ to HfO₂, which should shift nothing, yet its vacuum step lies 0.26 ± 0.05 V from that of the stack with no layer, for an unknown cause. So the zero of these shifts is unsure by about that much, and those from the blank were mostly more negative than the measured ones.", "threshold_shift_of_all_cells_V": {"mean": -1.34, "standard_error": 0.082, "cells": 127, "mean_from_the_stack_with_no_layer": -1.087}, "r2SCAN": {"vacuum_step_hafnia_less_silica_eV": -0.883, "slab_gap_eV": 3.7, "highest_filled_state_shares": {"O": 0.91, "Si": 0.0, "Hf": 0.08, "Na": 0.01, "Dy": 0.0}, "lowest_empty_state_shares": {"O": 0.39, "Si": 0.0, "Hf": 0.61, "Na": 0.0, "Dy": 0.0}, "threshold_shift_V": -0.545, "largest_force_left_eV_per_angstrom": 0.106, "dopants": {"Dy": {"effective_coordination_number": 4.91, "oxygen_bond_angstrom": 2.264, "share_of_its_oxygens_on_Si": 0.55, "share_of_its_oxygens_on_Hf": 0.45}, "Na": {"effective_coordination_number": 3.78, "oxygen_bond_angstrom": 2.376, "share_of_its_oxygens_on_Si": 0.75, "share_of_its_oxygens_on_Hf": 0.35}}, "Si_O_Si_bridges": 43, "oxygens_on_one_Si": 10, "O_O_bonds": 0}, "structure_from_the_learned_potentials": {"cell_angstrom": [10.5, 10.5, 28.0], "elements": "O Si Si Si O O O Si O O O Si Si O Si O Si Si Si O Si O O Si O O O Si Si O O O O O Si O O Si O O Si O O O O Si O O Si O O O O Si O Si O O O Si Si O O Si O O O O O O O O O O O O O O O Hf O O O Hf O O O Hf O O Hf O Hf O O O O Hf O O O Hf O O Hf O O Hf Hf Hf O O O Hf O Hf O O O O O Hf Hf Hf Hf O O O Hf Hf O O Hf O O O Hf Hf Hf O Hf O O O O O Na O O O Na Na Na O Na Na Dy Dy", "tags": "00111100000110111001000110100110001110100111110011010100111110001101111012212111111212121221211121122221122121122121221212122111122212221121222111111111111111", "positions_angstrom": [[3.377, 3.662, 5.68], [4.443, 4.417, 6.664], [7.288, 6.698, 8.785], [4.08, 1.756, 12.756], [7.519, 6.856, 12.588], [1.387, 7.767, 12.346], [4.053, 10.207, 8.129], [3.452, 9.07, 7.126], [10.32, 10.194, 5.494], [0.429, 7.787, 6.777], [9.6, 4.135, 6.992], [4.376, 9.653, 14.502], [4.507, 0.296, 9.558], [0.727, 4.237, 5.037], [5.754, 4.006, 13.875], [3.663, 1.715, 9.679], [0.784, 8.633, 11.12], [1.226, 7.245, 8.126], [0.24, 4.218, 8.11], [2.066, 6.144, 14.266], [5.361, 7.169, 6.609], [0.87, 9.965, 7.949], [9.397, 2.346, 5.003], [8.568, 9.042, 10.171], [0.892, 1.444, 9.594], [4.699, 8.564, 6.222], [7.974, 2.307, 10.766], [9.644, 3.925, 5.405], [10.428, 0.563, 8.624], [1.155, 10.21, 11.395], [9.226, 10.342, 9.408], [4.219, 6.012, 6.542], [7.773, 5.666, 7.636], [6.551, 6.678, 5.617], [1.222, 1.342, 11.183], [5.631, 3.374, 10.099], [10.025, 3.785, 9.52], [0.819, 9.331, 6.449], [5.526, 1.558, 11.957], [2.749, 7.837, 7.964], [1.814, 3.294, 5.883], [8.413, 7.831, 9.056], [2.532, 1.828, 12.084], [3.223, 8.57, 14.197], [6.17, 4.659, 12.433], [2.691, 7.311, 13.327], [6.019, 4.172, 6.272], [0.948, 5.666, 8.222], [6.367, 2.027, 10.576], [6.069, 0.852, 9.502], [9.992, 1.498, 7.371], [9.672, 8.541, 11.29], [1.41, 1.772, 5.473], [4.028, 3.328, 9.666], [2.364, 9.515, 5.998], [7.235, 5.285, 6.127], [3.852, 6.895, 12.273], [3.06, 4.203, 10.537], [1.029, 7.837, 9.688], [9.32, 3.245, 10.901], [7.36, 5.516, 11.744], [4.112, 3.984, 8.189], [5.928, 7.349, 8.137], [10.37, 1.303, 5.789], [6.899, 5.987, 10.211], [10.466, 2.345, 11.74], [1.483, 3.366, 7.481], [7.226, 9.343, 10.912], [4.29, 9.696, 10.701], [8.78, 4.605, 11.683], [4.324, 3.188, 13.532], [8.346, 4.826, 5.01], [6.986, 3.062, 14.304], [3.365, 5.386, 21.179], [10.364, 0.135, 21.176], [8.63, 1.452, 19.272], [6.864, 7.913, 20.989], [8.791, 3.329, 17.275], [1.539, 10.298, 15.651], [3.326, 7.65, 18.846], [5.104, 6.604, 19.306], [1.524, 1.555, 19.404], [4.836, 9.139, 18.839], [10.365, 3.912, 22.565], [3.869, 3.922, 17.346], [8.613, 2.618, 22.936], [9.931, 9.476, 17.79], [1.614, 1.248, 21.459], [3.316, 1.092, 17.6], [5.114, 7.87, 22.945], [3.365, 3.91, 22.562], [7.159, 9.668, 17.852], [5.116, 1.247, 21.459], [8.743, 4.246, 19.38], [1.633, 6.625, 19.416], [8.777, 1.188, 15.362], [3.363, 2.659, 20.976], [8.668, 0.548, 17.259], [5.159, 1.805, 19.3], [1.618, 5.058, 22.996], [3.364, 0.132, 21.173], [8.614, 6.504, 21.476], [1.614, 2.618, 22.93], [6.487, 4.498, 18.011], [8.374, 5.468, 17.621], [8.615, 10.314, 22.993], [10.365, 5.388, 21.183], [6.648, 8.008, 18.824], [10.364, 9.167, 22.572], [1.432, 0.112, 17.444], [5.374, 5.121, 15.012], [5.115, 2.617, 22.931], [10.357, 2.663, 20.978], [5.039, 5.453, 16.972], [5.115, 5.057, 22.994], [0.021, 7.789, 18.754], [10.356, 7.914, 20.99], [8.612, 7.871, 22.951], [10.329, 6.334, 17.349], [6.863, 2.661, 20.976], [8.364, 5.26, 15.619], [8.614, 1.251, 21.462], [7.094, 2.845, 18.884], [5.117, 6.499, 21.472], [6.866, 3.91, 22.564], [6.734, 6.862, 17.171], [3.384, 6.621, 17.106], [1.828, 8.933, 18.501], [5.249, 0.279, 17.709], [3.365, 9.166, 22.568], [6.867, 5.386, 21.181], [1.616, 10.313, 22.99], [10.311, 2.907, 18.869], [5.114, 10.313, 22.991], [1.612, 7.871, 22.943], [8.616, 5.059, 22.997], [8.85, 3.314, 15.295], [3.151, 2.698, 18.778], [6.865, 9.165, 22.57], [1.434, 3.886, 18.239], [1.615, 6.5, 21.473], [6.866, 0.133, 21.176], [3.362, 7.911, 20.988], [8.54, 7.06, 19.19], [5.757, 9.18, 13.773], [3.971, 0.6, 13.85], [2.647, 4.513, 12.651], [10.487, 1.522, 17.378], [4.756, 9.878, 16.038], [6.772, 1.588, 17.295], [0.812, 1.475, 14.546], [9.81, 6.791, 13.07], [6.928, 7.041, 14.809], [0.283, 3.729, 15.099], [7.031, 0.74, 13.907], [3.39, 6.345, 10.065], [1.513, 5.186, 16.311], [5.61, 8.322, 11.832]]}, "structure_after_r2SCAN": {"cell_angstrom": [10.5, 10.5, 28.0], "elements": "O Si Si Si O O O Si O O O Si Si O Si O Si Si Si O Si O O Si O O O Si Si O O O O O Si O O Si O O Si O O O O Si O O Si O O O O Si O Si O O O Si Si O O Si O O O O O O O O O O O O O O O Hf O O O Hf O O O Hf O O Hf O Hf O O O O Hf O O O Hf O O Hf O O Hf Hf Hf O O O Hf O Hf O O O O O Hf Hf Hf Hf O O O Hf Hf O O Hf O O O Hf Hf Hf O Hf O O O O O Na O O O Na Na Na O Na Na Dy Dy", "tags": "00111100000110111001000110100110001110100111110011010100111110001101111012212111111212121221211121122221122121122121221212122111122212221121222111111111111111", "positions_angstrom": [[3.377, 3.662, 5.68], [4.443, 4.417, 6.664], [7.306, 6.725, 8.757], [4.069, 1.758, 12.661], [7.58, 6.866, 12.536], [1.314, 7.728, 12.288], [4.053, 10.207, 8.129], [3.452, 9.07, 7.126], [10.32, 10.194, 5.494], [0.429, 7.787, 6.777], [9.6, 4.135, 6.992], [4.332, 9.609, 14.351], [4.54, 0.283, 9.545], [0.727, 4.237, 5.037], [5.663, 4.075, 13.721], [3.705, 1.702, 9.663], [0.724, 8.614, 11.089], [1.226, 7.245, 8.126], [0.24, 4.218, 8.11], [2.022, 6.109, 14.128], [5.361, 7.169, 6.609], [0.87, 9.965, 7.949], [9.397, 2.346, 5.003], [8.543, 9.059, 10.135], [0.906, 1.455, 9.564], [4.699, 8.564, 6.222], [7.995, 2.267, 10.722], [9.644, 3.925, 5.405], [10.428, 0.563, 8.624], [1.121, 10.187, 11.338], [9.216, 10.369, 9.403], [4.219, 6.012, 6.542], [7.773, 5.666, 7.636], [6.551, 6.678, 5.617], [1.212, 1.31, 11.145], [5.69, 3.364, 10.005], [10.031, 3.789, 9.52], [0.819, 9.331, 6.449], [5.521, 1.576, 11.867], [2.749, 7.837, 7.964], [1.814, 3.294, 5.883], [8.416, 7.876, 8.987], [2.513, 1.791, 12.028], [3.158, 8.56, 14.032], [6.102, 4.748, 12.298], [2.648, 7.272, 13.196], [6.019, 4.172, 6.272], [0.948, 5.666, 8.222], [6.393, 2.013, 10.503], [6.096, 0.834, 9.436], [9.992, 1.498, 7.371], [9.622, 8.546, 11.253], [1.41, 1.772, 5.473], [4.069, 3.311, 9.654], [2.364, 9.515, 5.998], [7.235, 5.285, 6.127], [3.796, 6.869, 12.136], [3.105, 4.139, 10.567], [0.992, 7.828, 9.662], [9.315, 3.222, 10.88], [7.381, 5.534, 11.703], [4.112, 3.984, 8.189], [5.928, 7.349, 8.137], [10.37, 1.303, 5.789], [6.948, 6.016, 10.173], [10.457, 2.316, 11.718], [1.483, 3.366, 7.481], [7.184, 9.34, 10.847], [4.317, 9.694, 10.69], [8.758, 4.557, 11.681], [4.268, 3.208, 13.402], [8.346, 4.826, 5.01], [6.89, 3.12, 14.121], [3.182, 5.478, 20.892], [10.181, 0.227, 20.889], [8.46, 1.524, 18.989], [6.681, 8.005, 20.701], [8.623, 3.399, 17.012], [1.364, 10.363, 15.307], [3.148, 7.784, 18.567], [4.919, 6.678, 18.995], [1.356, 1.622, 19.117], [4.684, 9.244, 18.647], [10.182, 4.004, 22.277], [3.624, 4.077, 17.089], [8.43, 2.71, 22.649], [9.761, 9.531, 17.44], [1.431, 1.341, 21.171], [3.152, 1.19, 17.288], [4.93, 7.963, 22.657], [3.182, 4.003, 22.274], [6.999, 9.751, 17.626], [4.933, 1.34, 21.171], [8.562, 4.319, 19.106], [1.47, 6.733, 19.126], [8.654, 1.254, 15.087], [3.18, 2.752, 20.688], [8.508, 0.609, 16.98], [4.972, 1.904, 19.016], [1.435, 5.15, 22.708], [3.181, 0.225, 20.886], [8.431, 6.596, 21.188], [1.431, 2.71, 22.642], [6.318, 4.565, 17.726], [8.216, 5.548, 17.355], [8.432, 10.407, 22.705], [10.182, 5.48, 20.896], [6.485, 8.089, 18.559], [10.18, 9.26, 22.284], [1.274, 0.192, 17.094], [5.262, 5.198, 14.829], [4.931, 2.709, 22.643], [10.174, 2.756, 20.69], [4.863, 5.576, 16.766], [4.932, 5.149, 22.707], [-0.146, 7.876, 18.46], [10.172, 8.007, 20.702], [8.429, 7.964, 22.663], [10.18, 6.403, 17.088], [6.68, 2.753, 20.689], [8.27, 5.347, 15.348], [8.431, 1.343, 21.174], [6.924, 2.926, 18.599], [4.934, 6.592, 21.185], [6.683, 4.002, 22.276], [6.597, 6.946, 16.909], [3.219, 6.76, 16.837], [1.646, 9.034, 18.184], [5.089, 0.354, 17.482], [3.182, 9.258, 22.28], [6.683, 5.478, 20.893], [1.433, 10.406, 22.702], [10.132, 2.964, 18.601], [4.93, 10.405, 22.703], [1.429, 7.964, 22.655], [8.433, 5.151, 22.709], [8.753, 3.402, 15.05], [2.968, 2.765, 18.502], [6.682, 9.258, 22.283], [1.252, 3.959, 18.034], [1.432, 6.593, 21.185], [6.682, 0.225, 20.889], [3.179, 8.003, 20.7], [8.376, 7.138, 18.919], [5.724, 9.106, 13.668], [4.027, 0.594, 13.742], [2.423, 4.384, 12.637], [10.321, 1.596, 17.092], [4.618, 9.802, 15.904], [6.607, 1.649, 17.02], [0.522, 1.494, 14.226], [9.836, 6.691, 13.268], [6.868, 7.136, 14.657], [0.187, 3.814, 14.85], [6.937, 0.761, 13.688], [3.308, 6.247, 10.014], [1.43, 5.231, 16.167], [5.594, 8.237, 11.739]]}, "notes_on_the_results": {"known_limit": "Where our DFT code holds a lanthanide's 4f shell in the core, it uses pslibrary's PAW files with an added f projector. That projector was set by agreement with VASP, so a repeat in VASP isn't wholly independent. "}, "run_times": ["melt and quench of 2 cells with the learned potential PET-MAD, 64 runs (158 atoms): 2,603 to 5,170 s each on 4 vCPUs (AMD EPYC, Intel Xeon).", "r²SCAN relaxation in our DFT code, 127 runs (158 atoms): 119 to 779 s each on 16 vCPUs (AMD EPYC, Intel Xeon).", "HSE06 single point in our DFT code, 4 runs (158 atoms): 431 to 1,361 s each on 16 vCPUs (AMD EPYC, Intel Xeon)."]}